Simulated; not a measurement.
{"series": "Defects on Ga's site in GaN, at a charge of −2, as scatterers of heat", "what_changes": "the guest", "about": "These values are gathered from the members' own records, and the series may have further members that aren't given here. A pair of members is compared in the methods that have both. The methods disagree on it if two put it in opposite orders, each by more than any stated margin, and it's otherwise too close to tell if one is within that margin. Signs are counted likewise. A percentage is null where the mean size is within the margin. Agreement between methods doesn't show that they're right.", "quantities": [{"quantity": "the thermal resistivity that 1e20 defects per cm³ add at 300 K, in m K/kW", "methods_and_checks": ["Each value is from VASP's force constants in that method, our T-matrix for one defect, and phono3py's Boltzmann equation, with our own sum over the three lowest branches. HSE06 and PBEsol take part of their force constants from r²SCAN, so the three aren't independent. Scattering by free carriers is left out, and for dopants that give them the measured added resistivity is typically four times r²SCAN's. For other impurities r²SCAN's is typically off by a factor of 1.6, either way. Both missed our pass mark of 1.5. Defects nearly always lower the conductivity, so the tally of signs says little here."], "members": [{"member": "Li", "r²SCAN": 3.54, "HSE06": 3.33, "PBEsol": 3.67}, {"member": "Na", "r²SCAN": 3.51, "HSE06": 3.31, "PBEsol": 3.51}, {"member": "K", "r²SCAN": 6.7, "HSE06": 6.24, "PBEsol": 6.76}, {"member": "Ag", "r²SCAN": 7.02, "HSE06": 6.44, "PBEsol": 7.07}, {"member": "Au", "note": "It's rough in PBEsol, for a reason that its own record gives.", "r²SCAN": 9.82, "PBEsol": 10.1}], "agreement": {"all methods": {"on_each_member's_sign": {"agree": 5, "disagree": 0}, "on_each_pair's_order": {"agree": 10, "disagree": 0}}, "PBEsol against r²SCAN": {"on_each_member's_sign": {"agree": 5, "disagree": 0}, "on_each_pair's_order": {"agree": 10, "disagree": 0}, "mean_difference": 0.104, "mean_absolute_difference_as_percent_of_the_mean_size": 1.7, "mean_absolute_difference_in_changes_between_members_as_percent_of_their_mean_size": 4.0}, "HSE06 against r²SCAN": {"on_each_member's_sign": {"agree": 4, "disagree": 0}, "on_each_pair's_order": {"agree": 6, "disagree": 0}, "mean_difference": -0.362, "mean_absolute_difference_as_percent_of_the_mean_size": 7.0, "mean_absolute_difference_in_changes_between_members_as_percent_of_their_mean_size": 10.2}}}, {"quantity": "the fall in the conductivity, as a mean over directions, at 300 K with 1e20 defects per cm³, in per cent", "methods_and_checks": ["Each value is from VASP's force constants in that method, our T-matrix for one defect, and phono3py's Boltzmann equation, with our own sum over the three lowest branches. HSE06 and PBEsol take part of their force constants from r²SCAN, so the three aren't independent. Scattering by free carriers is left out, and for dopants that give them the measured added resistivity is typically four times r²SCAN's. For other impurities r²SCAN's is typically off by a factor of 1.6, either way. Both missed our pass mark of 1.5. Defects nearly always lower the conductivity, so the tally of signs says little here."], "members": [{"member": "Li", "r²SCAN": 45.5, "HSE06": 43.8, "PBEsol": 44.7}, {"member": "Na", "r²SCAN": 45.3, "HSE06": 43.7, "PBEsol": 43.7}, {"member": "K", "r²SCAN": 61.3, "HSE06": 59.4, "PBEsol": 59.9}, {"member": "Ag", "r²SCAN": 62.4, "HSE06": 60.2, "PBEsol": 61.0}, {"member": "Au", "note": "It's rough in PBEsol, for a reason that its own record gives.", "r²SCAN": 69.9, "PBEsol": 69.0}], "agreement": {"margin": 1.0, "all methods": {"on_each_member's_sign": {"agree": 5, "disagree": 0}, "on_each_pair's_order": {"agree": 8, "disagree": 0, "too_close_to_tell": 2}}, "PBEsol against r²SCAN": {"on_each_member's_sign": {"agree": 5, "disagree": 0}, "on_each_pair's_order": {"agree": 9, "disagree": 0, "too_close_to_tell": 1}, "mean_difference": -1.22, "mean_absolute_difference_as_percent_of_the_mean_size": 2.1, "mean_absolute_difference_in_changes_between_members_as_percent_of_their_mean_size": 3.2}, "HSE06 against r²SCAN": {"on_each_member's_sign": {"agree": 4, "disagree": 0}, "on_each_pair's_order": {"agree": 4, "disagree": 0, "too_close_to_tell": 2}, "mean_difference": -1.85, "mean_absolute_difference_as_percent_of_the_mean_size": 3.4, "mean_absolute_difference_in_changes_between_members_as_percent_of_their_mean_size": 3.0}}}, {"quantity": "the guest's mean stiffness against being moved alone, as a change in per cent from that of the atom that it replaces", "methods_and_checks": ["Each value is from VASP's force constants in that method, our T-matrix for one defect, and phono3py's Boltzmann equation, with our own sum over the three lowest branches. HSE06 and PBEsol take part of their force constants from r²SCAN, so the three aren't independent. Scattering by free carriers is left out, and for dopants that give them the measured added resistivity is typically four times r²SCAN's. For other impurities r²SCAN's is typically off by a factor of 1.6, either way. Both missed our pass mark of 1.5."], "members": [{"member": "Li", "r²SCAN": -69.0, "HSE06": -70.0, "PBEsol": -68.0}, {"member": "Na", "r²SCAN": -55.0, "HSE06": -55.0, "PBEsol": -54.0}, {"member": "K", "r²SCAN": -47.0, "HSE06": -46.0, "PBEsol": -46.0}, {"member": "Ag", "r²SCAN": -67.0, "HSE06": -65.0, "PBEsol": -66.0}, {"member": "Au", "note": "It's rough in PBEsol, for a reason that its own record gives.", "r²SCAN": -64.0, "PBEsol": -66.0}], "agreement": {"margin": 2.0, "all methods": {"on_each_member's_sign": {"agree": 5, "disagree": 0}, "on_each_pair's_order": {"agree": 7, "disagree": 0, "too_close_to_tell": 3}}, "PBEsol against r²SCAN": {"on_each_member's_sign": {"agree": 5, "disagree": 0}, "on_each_pair's_order": {"agree": 7, "disagree": 0, "too_close_to_tell": 3}, "mean_difference": 0.4, "mean_absolute_difference_as_percent_of_the_mean_size": 2.0, "mean_absolute_difference_in_changes_between_members_as_percent_of_their_mean_size": 10.7}, "HSE06 against r²SCAN": {"on_each_member's_sign": {"agree": 4, "disagree": 0}, "on_each_pair's_order": {"agree": 5, "disagree": 0, "too_close_to_tell": 1}, "mean_difference": 0.5, "mean_absolute_difference_as_percent_of_the_mean_size": 1.7, "mean_absolute_difference_in_changes_between_members_as_percent_of_their_mean_size": 12.8}}}]}